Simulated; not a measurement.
{"formula": "C14H12F2N2O3", "space_group": "P-1", "property": "orbital make-up of the electronic states", "method": {"name": "r²SCAN+rVV10, with Löwdin's projections of the states", "program": "our DFT code", "known_error": "In our tests on 61 crystals, our DFT code and VASP agreed within 0.05 eV on a centre and 1 point on a share nine times in ten, but another choice of orbitals often changes a share by 10 to 60% of itself, and typically moves a centre by 0.1 eV, or by 0.3 for an early metal's d and 0.7 for a metal's p."}, "notes": ["Our DFT code projects the states on free atoms' orbitals, made orthogonal by Löwdin's method, and our own script averages over energy, so counts and shares are approximate.", "A shell's centre is the mean energy of the middle 80% of its filled states, over all its element's atoms, and its marks are the means around their 10% and 90% points. Its count includes its share of the bonds, so a formally empty shell has one too.", "Energies are from the valence-band top, and states are counted down to −12 eV. A shell may have gaps between its marks, so its centre is a mean and needn't be a level. Weight in a distant band can pull a mark far out, and the centre too.", "The shares of the highest filled and the lowest empty state are means over any states that are degenerate with them. Those within 0.3 eV can differ, since a flatter band nearby can outweigh that state.", "The rest of the states lies in shells that aren't named, such as most elements' outer s, or in no orbital, as between the atoms.", "The remaining notes are on the crystal's structure and ground state.", "In a crystal of molecules, the gap in r²SCAN+rVV10 was typically 35 to 45% narrower than by G₀W₀ in our tests."], "caution": "Some of these results are doubtful; see the notes after them.", "structure": {"cell": {"a": 6.542, "b": 9.35, "c": 11.635, "alpha": 66.03, "beta": 84.68, "gamma": 76.06}, "sites": [["C", "2i", 0.0143, 0.1773, 0.1053], ["C", "2i", 0.0548, 0.0846, 0.8032], ["C", "2i", 0.0738, 0.0186, 0.187], ["C", "2i", 0.1674, 0.7633, 0.9673], ["C", "2i", 0.2393, 0.0268, 0.8738], ["C", "2i", 0.2685, 0.2928, 0.4623], ["C", "2i", 0.2843, 0.4506, 0.7978], ["C", "2i", 0.2959, 0.8664, 0.9558], ["C", "2i", 0.3247, 0.2313, 0.3719], ["C", "2i", 0.3127, 0.8147, 0.5729], ["C", "2i", 0.3722, 0.7509, 0.4826], ["C", "2i", 0.4145, 0.3044, 0.5365], ["C", "2i", 0.4392, 0.3867, 0.7112], ["C", "2i", 0.4622, 0.8238, 0.6457], ["H", "2i", 0.0057, 0.2105, 0.7429], ["H", "2i", 0.0955, 0.5619, 0.1131], ["H", "2i", 0.2198, 0.9763, 0.2396], ["H", "2i", 0.1465, 0.8566, 0.5869], ["H", "2i", 0.177, 0.4115, 0.6253], ["H", "2i", 0.2026, 0.229, 0.3162], ["H", "2i", 0.2539, 0.5286, 0.9947], ["H", "2i", 0.2562, 0.7401, 0.4283], ["H", "2i", 0.3553, 0.5713, 0.1017], ["H", "2i", 0.3398, 0.1071, 0.8659], ["H", "2i", 0.4388, 0.8194, 1.0117], ["H", "2i", 0.4136, 0.873, 0.7162], ["O", "2i", 0.0924, 0.4698, 0.7804], ["O", "2i", 0.3697, 0.4712, 0.8803], ["O", "2i", 0.3699, 0.6493, 0.2723], ["N", "2i", 0.2191, 0.5956, 0.0507], ["N", "2i", 0.3353, 0.3707, 0.6235], ["F", "2i", 0.0622, 0.3454, 0.4827], ["F", "2i", 0.1383, 0.2793, 0.0924]], "relaxed_in": "r²SCAN+rVV10", "starting_structure": "a measured one from the Crystallography Open Database"}, "values": {"filled_shells": {"C 2p": {"electrons_per_atom": 2.6, "centre_eV": -5.07, "lower_mark_eV": -9.9, "upper_mark_eV": -0.9}, "H 1s": {"electrons_per_atom": 0.6, "centre_eV": -6.38, "lower_mark_eV": -10.0, "upper_mark_eV": -3.4}, "O 2p": {"electrons_per_atom": 4.7, "centre_eV": -3.29, "lower_mark_eV": -7.2, "upper_mark_eV": -0.6}, "N 2p": {"electrons_per_atom": 3.8, "centre_eV": -6.92, "lower_mark_eV": -10.1, "upper_mark_eV": -1.8}, "F 2p": {"electrons_per_atom": 5.3, "centre_eV": -6.21, "lower_mark_eV": -9.5, "upper_mark_eV": -3.4}}, "shares_within_0.3_eV_of_the_valence_band_top_percent": {"C 2p": 63, "N 2p": 18, "O 2p": 14, "F 2p": 4, "the rest": 1}, "shares_within_0.3_eV_of_the_conduction_band_bottom_percent": {"C 2p": 58, "O 2p": 32, "N 2p": 5, "the rest": 5}, "shares_of_the_highest_filled_state_percent": {"C 2p": 65, "N 2p": 15, "O 2p": 12, "F 2p": 6, "the rest": 1}, "shares_of_the_lowest_empty_state_percent": {"C 2p": 58, "O 2p": 32, "N 2p": 4, "the rest": 5}}, "ground_state": {"method": "r²SCAN+rVV10", "program": "our DFT code", "energy_above_hull_meV_per_atom": 252, "magnetic_order": "none"}, "notes_on_the_results": {"notes": ["What a shell has below the lowest energy that is counted, as in the 2s bands of N, O and F, is left out, so its count can be short. That limit may run through a band here, so the marks and centres of N 2p may depend on it.", "The remaining notes are on the crystal's structure and ground state.", "Its volume ends 8% smaller than in the measured structure from which it began. The calculation leaves out thermal and zero-point expansion."]}, "run_times": {"this_property": ["Our DFT code, r²SCAN+rVV10 single point with density of states (66 atoms, 36 k-points, 378-point k-mesh for the density of states): 1.9 min on 16 vCPUs (AMD EPYC)."]}}